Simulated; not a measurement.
{"material": "Cr(110) on AlN(10−10) (wurtzite structure)", "family": "metal films on covalent crystals", "design": {"metal": "Cr(110)", "substrate": "AlN(10-10)"}, "interface": "Cr(110) on AlN(10−10) (wurtzite structure)", "metal_structure": "bcc", "model": "A clean film on a clean face, at 0 K. It is strained to a common cell with at least six of its atoms to a layer, and never to a smaller one or a multiple of that, even where the two lattices match, so it usually meets the face at many different sites. The work of adhesion is the work to part them, or twice the metal's surface energy if that is less. The contact angle follows from it by the Young–Dupré equation.", "method": "r²SCAN+rVV10 with PAW at 450 eV, in our DFT code. The learned potential PET-MAD searched for the face's reconstruction and the film's placing, and DFT relaxed the lowest that it found, with the ceramic's lower half held and the film's outer layers rigid. There is no dipole correction. Each material's crystal and surface energy, and an insulator's band edges, were calculated once beforehand, and aren't among this design's timed runs.", "check_against_measurements": {"summary": "This method failed its check. The work of adhesion was compared with published wetting, mostly read at second hand. Nearly all is of liquid drops, whose works were divided by 0.78, the median ratio of the liquids' measured tensions to the calculated surface energies. On 27 pairs, changes were 0.65 J/m² off, where 0.45 was allowed and predicting none gives 0.61, and the values were 0.7 J/m² too high on average, perhaps because the measured faces were oxidised. Changes of metal on one crystal were 0.44 off, against 0.70, and changes of crystal 0.92, against 0.36. The angle was not scored, and the height and the barrier are unchecked. Only six of the listed crystals were compared, and no film of Sb, Bi or a compound.", "properties": {}}, "warnings": ["This method makes chromium far too magnetic, with 2.4 to 2.8 μB inside test films and a lattice constant of 2.945 Å in our DFT code, and 2.7 μB and 2.950 Å for the crystal in VASP, against a measured 0.62 μB and 2.884 Å (as quoted by Harris-Lee et al. 2021, arXiv:2103.02532). Held nonmagnetic, in cells of other strains, its surface energy was a quarter higher, and its work to part about 0.1 J/m² higher on three oxides and 1.0 higher on one nitride. So its values needn't be real chromium's.", "The pair was screened for reactions by a potential with no spin, which can miss this metal's."], "work_of_adhesion_J_per_m2": 2.73, "work_to_part_J_per_m2": 2.73, "work_to_part_before_sides_relax_J_per_m2": 3.43, "work_to_part_by_PET_MAD_J_per_m2": 2.63, "contact_angle_degrees": 97, "metal_surface_energy_J_per_m2": 3.13, "ceramic_surface_energy_mean_of_both_faces_J_per_m2": 2.61, "first_layer_above_highest_ceramic_atom_angstrom": 2.04, "first_layer_to_nearest_ceramic_atom": {"Cr–Al": {"least_angstrom": 2.59, "mean_angstrom": 2.74}, "Cr–N": {"least_angstrom": 2.02, "mean_angstrom": 2.71}}, "in_the_top_angstrom_of_a_cell_of_the_bare_face": "2 N and 2 Al", "area_angstrom2": 77.1, "film_principal_strains": [0.0617, -0.0127], "angle_as_laid_between_film_shortest_in_plane_bond_and_face_shortest_repeat_degrees": 0.0, "k_mesh": [5, 2, 1], "electron_barrier_with_HSE06_edges_eV": 2.91, "ceramic_HSE06_gap_on_its_mesh_eV": 5.63, "barrier_range_over_the_middle_atoms_eV": 0.49, "barrier_definition": "The bulk's HSE06 conduction edge, lined up on the electrostatic potential at the slab's middle atoms, less the slab's r²SCAN+rVV10 Fermi level. The range is the span of those atoms' line-ups. That span is between single sites of a thin, relaxed slab, and isn't the mean's error. In 173 test designs the innermost atoms alone moved the mean by at most about 0.25 eV.", "bulk_HSE06_and_r2SCAN_edges_seconds_on_16_CPUs": 20, "structure_relaxed_by_PET_MAD": {"cell_angstrom": [[3.103, 4.973, 0.0], [-12.412, 4.973, 0.0], [0.0, 0.0, 27.845]], "elements": ["Al", "Al", "Al", "Al", "Al", "N", "N", "N", "N", "N", "Al", "Al", "Al", "Al", "Al", "N", "N", "N", "N", "N", "Al", "Al", "Al", "Al", "Al", "N", "N", "N", "N", "N", "Al", "Al", "Al", "Al", "Al", "N", "N", "N", "N", "N", "Al", "Al", "Al", "Al", "Al", "N", "N", "N", "N", "N", "Al", "Al", "Al", "Al", "Al", "N", "N", "N", "N", "N", "Al", "Al", "Al", "Al", "Al", "N", "N", "N", "N", "N", "Al", "Al", "Al", "Al", "Al", "N", "N", "N", "N", "N", "Cr", "Cr", "Cr", "Cr", "Cr", "Cr", "Cr", "Cr", "Cr", "Cr", "Cr", "Cr", "Cr", "Cr", "Cr", "Cr", "Cr", "Cr", "Cr", "Cr", "Cr", "Cr", "Cr", "Cr", "Cr", "Cr", "Cr", "Cr", "Cr", "Cr", "Cr", "Cr", "Cr", "Cr", "Cr", "Cr", "Cr", "Cr", "Cr", "Cr", "Cr", "Cr", "Cr", "Cr", "Cr", "Cr", "Cr", "Cr"], "positions_angstrom": [[0.0, 0.126, 5.695], [-9.308, 5.099, 5.695], [-6.206, 5.099, 5.695], [0.0, 5.099, 5.695], [-3.103, 5.099, 5.695], [-9.309, 6.848, 5.5], [-6.206, 6.848, 5.5], [-3.103, 6.848, 5.5], [0.0, 1.876, 5.5], [-3.103, 1.876, 5.5], [-7.757, 7.432, 6.265], [-4.654, 7.432, 6.265], [-4.654, 2.459, 6.265], [-10.86, 7.432, 6.265], [-1.551, 2.459, 6.265], [-10.86, 4.358, 6.333], [-7.757, 4.358, 6.333], [-4.654, 4.358, 6.333], [1.552, 4.358, 6.333], [-1.551, 4.358, 6.333], [-10.86, 4.988, 8.169], [-7.757, 4.988, 8.169], [-4.654, 4.988, 8.169], [1.552, 4.988, 8.169], [-1.551, 4.988, 8.169], [-7.757, 6.874, 8.143], [-4.654, 6.874, 8.143], [-4.654, 1.901, 8.143], [-10.86, 6.874, 8.143], [-1.552, 1.901, 8.143], [-9.309, 7.455, 9.022], [-6.206, 7.456, 9.022], [-3.103, 7.456, 9.022], [0.0, 2.483, 9.022], [-3.103, 2.483, 9.022], [-9.309, 9.353, 9.022], [-9.309, 4.38, 9.022], [-6.206, 4.38, 9.022], [0.0, 4.38, 9.022], [-3.103, 4.38, 9.022], [-9.316, 9.951, 10.83], [-9.321, 4.973, 10.826], [-6.2, 4.972, 10.823], [0.004, 4.978, 10.829], [-3.095, 4.976, 10.827], [-9.309, 6.87, 10.826], [-6.211, 6.868, 10.829], [-3.1, 6.871, 10.827], [0.003, 1.902, 10.824], [-3.097, 1.899, 10.821], [-7.763, 7.47, 11.694], [-4.658, 7.458, 11.684], [-4.647, 2.494, 11.682], [1.556, 2.493, 11.691], [-1.548, 2.497, 11.685], [-10.881, 4.388, 11.752], [-7.758, 4.378, 11.708], [-4.638, 4.385, 11.741], [1.546, 4.39, 11.765], [-1.543, 4.391, 11.754], [-10.896, 4.981, 13.561], [-7.756, 4.976, 13.489], [-4.636, 4.949, 13.551], [1.539, 5.001, 13.561], [-1.533, 4.985, 13.546], [-7.762, 6.853, 13.503], [-4.668, 6.82, 13.494], [-4.646, 1.883, 13.478], [-10.845, 6.853, 13.483], [-1.544, 1.899, 13.477], [-9.303, 7.459, 14.394], [-6.208, 7.455, 14.349], [-6.225, 2.461, 14.32], [0.027, 2.488, 14.354], [-3.102, 2.487, 14.377], [-9.362, 9.35, 14.508], [-9.298, 4.352, 14.309], [-6.224, 4.331, 14.324], [0.0, 4.366, 14.501], [-3.054, 4.368, 14.491], [-11.212, 9.17, 16.314], [-14.562, 11.706, 16.615], [-18.708, 14.332, 16.215], [-9.661, 11.543, 16.698], [-16.252, 9.215, 16.4], [-19.988, 11.742, 16.545], [-10.266, 6.61, 16.629], [-13.637, 9.171, 16.304], [-17.264, 11.691, 16.561], [-8.54, 9.092, 16.424], [-12.096, 11.575, 16.745], [-15.404, 14.117, 16.245], [-9.366, 7.893, 18.366], [-12.92, 10.307, 18.372], [-16.577, 12.911, 18.313], [-7.758, 10.351, 18.402], [-11.414, 12.9, 18.374], [-18.064, 10.422, 18.314], [-11.95, 7.928, 18.344], [-15.474, 10.389, 18.334], [-19.16, 12.874, 18.338], [-10.323, 10.305, 18.41], [-13.98, 12.899, 18.385], [-17.552, 15.359, 18.318], [-11.122, 9.144, 20.262], [-14.742, 11.63, 20.262], [-18.362, 14.116, 20.262], [-9.57, 11.63, 20.262], [-16.293, 9.144, 20.262], [-19.913, 11.63, 20.262], [-10.087, 6.657, 20.262], [-13.707, 9.143, 20.262], [-17.328, 11.63, 20.262], [-8.536, 9.143, 20.262], [-12.156, 11.63, 20.262], [-15.776, 14.116, 20.262], [-9.312, 7.9, 22.345], [-12.932, 10.387, 22.345], [-16.552, 12.873, 22.345], [-7.76, 10.387, 22.345], [-11.38, 12.873, 22.345], [-18.103, 10.387, 22.345], [-11.897, 7.9, 22.345], [-15.517, 10.387, 22.345], [-19.138, 12.873, 22.345], [-10.346, 10.387, 22.345], [-13.966, 12.873, 22.345], [-17.586, 15.359, 22.345]]}, "structure_relaxed_by_DFT": {"cell_angstrom": [[3.103, 4.973, 0.0], [-12.412, 4.973, 0.0], [0.0, 0.0, 27.845]], "elements": ["Al", "Al", "Al", "Al", "Al", "N", "N", "N", "N", "N", "Al", "Al", "Al", "Al", "Al", "N", "N", "N", "N", "N", "Al", "Al", "Al", "Al", "Al", "N", "N", "N", "N", "N", "Al", "Al", "Al", "Al", "Al", "N", "N", "N", "N", "N", "Al", "Al", "Al", "Al", "Al", "N", "N", "N", "N", "N", "Al", "Al", "Al", "Al", "Al", "N", "N", "N", "N", "N", "Al", "Al", "Al", "Al", "Al", "N", "N", "N", "N", "N", "Al", "Al", "Al", "Al", "Al", "N", "N", "N", "N", "N", "Cr", "Cr", "Cr", "Cr", "Cr", "Cr", "Cr", "Cr", "Cr", "Cr", "Cr", "Cr", "Cr", "Cr", "Cr", "Cr", "Cr", "Cr", "Cr", "Cr", "Cr", "Cr", "Cr", "Cr", "Cr", "Cr", "Cr", "Cr", "Cr", "Cr", "Cr", "Cr", "Cr", "Cr", "Cr", "Cr", "Cr", "Cr", "Cr", "Cr", "Cr", "Cr", "Cr", "Cr", "Cr", "Cr", "Cr", "Cr"], "positions_angstrom": [[0.0, 0.126, 5.695], [-9.308, 5.099, 5.695], [-6.206, 5.099, 5.695], [0.0, 5.099, 5.695], [-3.103, 5.099, 5.695], [-9.309, 6.848, 5.5], [-6.206, 6.848, 5.5], [-3.103, 6.848, 5.5], [0.0, 1.876, 5.5], [-3.103, 1.876, 5.5], [-7.757, 7.432, 6.265], [-4.654, 7.432, 6.265], [-4.654, 2.459, 6.265], [-10.86, 7.432, 6.265], [-1.551, 2.459, 6.265], [-10.86, 4.358, 6.333], [-7.757, 4.358, 6.333], [-4.654, 4.358, 6.333], [1.552, 4.358, 6.333], [-1.551, 4.358, 6.333], [-10.86, 4.988, 8.169], [-7.757, 4.988, 8.169], [-4.654, 4.988, 8.169], [1.552, 4.988, 8.169], [-1.551, 4.988, 8.169], [-7.757, 6.874, 8.143], [-4.654, 6.874, 8.143], [-4.654, 1.901, 8.143], [-10.86, 6.874, 8.143], [-1.552, 1.901, 8.143], [-9.309, 7.455, 9.022], [-6.206, 7.456, 9.022], [-3.103, 7.456, 9.022], [0.0, 2.483, 9.022], [-3.103, 2.483, 9.022], [-9.309, 9.353, 9.022], [-9.309, 4.38, 9.022], [-6.206, 4.38, 9.022], [0.0, 4.38, 9.022], [-3.103, 4.38, 9.022], [-9.314, 9.944, 10.836], [-9.315, 4.972, 10.829], [-6.202, 4.969, 10.827], [0.003, 4.968, 10.838], [-3.096, 4.967, 10.834], [-9.313, 6.868, 10.814], [-6.208, 6.865, 10.812], [-3.1, 6.862, 10.816], [-0.0, 1.895, 10.823], [-3.098, 1.891, 10.822], [-7.76, 7.459, 11.687], [-4.657, 7.455, 11.683], [-4.653, 2.48, 11.693], [1.555, 2.478, 11.705], [-1.548, 2.477, 11.71], [-10.87, 4.379, 11.729], [-7.758, 4.373, 11.7], [-4.644, 4.372, 11.722], [1.546, 4.379, 11.756], [-1.542, 4.374, 11.75], [-10.868, 4.953, 13.555], [-7.76, 4.955, 13.509], [-4.65, 4.954, 13.538], [1.553, 4.964, 13.573], [-1.542, 4.961, 13.562], [-7.758, 6.836, 13.457], [-4.665, 6.828, 13.46], [-4.66, 1.866, 13.478], [-10.846, 6.839, 13.482], [-1.547, 1.875, 13.503], [-9.278, 7.428, 14.376], [-6.216, 7.434, 14.333], [-6.238, 2.479, 14.327], [0.035, 2.449, 14.392], [-3.122, 2.483, 14.365], [-9.323, 9.313, 14.468], [-9.3, 4.332, 14.348], [-6.213, 4.342, 14.342], [0.005, 4.343, 14.53], [-3.089, 4.354, 14.445], [-11.146, 9.165, 16.394], [-14.648, 11.719, 16.718], [-18.43, 14.227, 16.362], [-9.614, 11.662, 16.848], [-16.175, 9.231, 16.445], [-19.988, 11.727, 16.648], [-10.206, 6.709, 16.739], [-13.636, 9.204, 16.395], [-17.294, 11.746, 16.641], [-8.604, 9.17, 16.476], [-12.101, 11.677, 16.832], [-15.687, 14.224, 16.372], [-9.37, 7.965, 18.682], [-12.951, 10.41, 18.712], [-16.591, 12.968, 18.662], [-7.785, 10.391, 18.711], [-11.42, 12.962, 18.734], [-18.112, 10.443, 18.646], [-11.947, 7.975, 18.715], [-15.523, 10.434, 18.667], [-19.187, 12.948, 18.663], [-10.377, 10.389, 18.743], [-14.004, 12.973, 18.701], [-17.608, 15.396, 18.66], [-11.159, 9.199, 20.764], [-14.78, 11.686, 20.764], [-18.4, 14.172, 20.764], [-9.608, 11.686, 20.764], [-16.331, 9.199, 20.764], [-19.951, 11.686, 20.764], [-10.125, 6.713, 20.764], [-13.745, 9.199, 20.764], [-17.365, 11.685, 20.764], [-8.574, 9.199, 20.764], [-12.194, 11.685, 20.764], [-15.814, 14.172, 20.764], [-9.349, 7.956, 22.847], [-12.97, 10.442, 22.847], [-16.59, 12.929, 22.847], [-7.798, 10.442, 22.847], [-11.418, 12.929, 22.847], [-18.141, 10.442, 22.847], [-11.935, 7.956, 22.847], [-15.555, 10.442, 22.847], [-19.175, 12.929, 22.847], [-10.384, 10.442, 22.847], [-14.004, 12.929, 22.847], [-17.624, 15.415, 22.847]]}, "run_times": ["search of a film's placings with PET-MAD (128 atoms): 83 s on 16 vCPUs (Intel Xeon).", "r²SCAN+rVV10 relaxation of a slab in our DFT code (128 atoms): 701 s on 60 vCPUs (AMD EPYC).", "r²SCAN+rVV10 relaxation of a slab in our DFT code, 5 runs (48 to 80 atoms): 54 to 223 s each on 16 vCPUs (AMD EPYC).", "r²SCAN+rVV10 levels of a slab in our DFT code (128 atoms): 254 s on 60 vCPUs (AMD EPYC)."]}